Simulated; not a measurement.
{"formula": "CuC10O2N2H8S2", "space_group": "P-1", "property": "refractive index and optical absorption", "method": {"name": "r²SCAN+rVV10 by independent particles, moved to HSE06's gap, without excitons, local fields, phonons or spin–orbit coupling", "program": "dft", "known_error": "We have no test on magnets, and in our tests on 54 other crystals with direct gaps over 1.2 eV, it missed the refractive index measured below the gap by 3% on average."}, "notes": ["The onsets share the error of HSE06's gap. In our tests on nine magnetic oxides of copper, HSE06's gap was always wider than the measured one, by 1.4 eV on average.", "Coordinates of k are in the reciprocal axes of the conventional cell.", "The remaining notes are on the crystal's structure and ground state.", "Without a U, the gap in r²SCAN+rVV10 of a compound with moments on an open d shell can be several times too narrow.", "r²SCAN+rVV10 can choose the wrong magnetic order, or give one to a crystal that really has none."], "caution": "Some of these results are doubtful; see the notes after them.", "values": {"refractive_index_at_long_wavelengths": 1.94, "electronic_permittivity": 3.75, "refractive_index_at_589_nm": 2.01, "refractive_index_at_589_nm_by_polarisation": {"at 37° from a": 1.61, "at 39° from b": 2.09, "at 51° from c": 2.27}, "birefringence_at_long_wavelengths": 0.587, "birefringence_at_589_nm": 0.666, "abbe_number": 17, "onset_of_direct_absorption_at_1_per_μm_eV": 2.97, "onset_above_band_gap_eV": 0.17, "onset_of_direct_absorption_at_10_per_μm_eV": 4.28, "direct_absorption_at_589_nm_per_μm": 0, "efficiency_of_an_ideal_solar_cell_0.5_μm_thick_by_direct_absorption_percent": 2.8}, "structure": {"cell": {"a": 4.015, "b": 7.508, "c": 8.86, "alpha": 82.53, "beta": 87.98, "gamma": 86.46}, "sites": [["N", "2i", 0.3053, 0.7283, 0.8452], ["H", "2i", 0.0872, 0.3619, 0.4821], ["H", "2i", 0.2518, 0.0508, 0.4365], ["H", "2i", 0.2746, 0.4557, 0.9035], ["H", "2i", 0.3207, 0.6205, 0.3033], ["Cu", "1a", 0, 0, 0], ["C", "2i", 0.2588, 0.3384, 0.3888], ["C", "2i", 0.3503, 0.1643, 0.3649], ["C", "2i", 0.394, 0.5562, 0.8244], ["C", "2i", 0.3867, 0.481, 0.2916], ["C", "2i", 0.4273, 0.8723, 0.754], ["O", "2i", 0.0879, 0.7542, 0.9587], ["S", "2i", 0.3007, 0.0854, 0.7893]], "relaxed_in": "r²SCAN+rVV10", "starting_structure": "a measured one from the Crystallography Open Database"}, "ground_state": {"method": "r²SCAN+rVV10", "program": "dft", "energy_above_hull_meV_per_atom": 350, "magnetic_order": "ferromagnetic", "kind_of_order_is_decided_in_this_method": false}, "notes_on_the_results": {"notes": ["Every transition is moved up by 1.49 eV, which makes the least direct gap 2.86 eV, as in HSE06. The band gap in HSE06 is 2.81 eV, and without a phonon or the flip of a spin nothing is absorbed between the two.", "The transition across r²SCAN+rVV10's least direct gap, at the zone-boundary point k = (0.5, 0, 0), is forbidden or nearly so: its Kane energy 2|p|²/m is under 0.01 eV. The first transition at that point whose mean Kane energy is 1 eV or more lies 1.80 eV higher.", "Some polarisation reaches 1 per μm at 2.92 eV, and at 3.04 eV all of them do, a spread of 0.11 eV. The first polarisation lies at 36° from a and the last at 6° from b, 67° apart.", "Up to 10 eV, the mean ε₂, smoothed by 0.1 eV, has peaks of 3.6 at 4.5 eV, 5.6 at 5.4 eV, 2.1 at 7.5 eV and 2.0 at 8.9 eV.", "Sunlight (AM1.5G) offers 3.0 mA/cm² above the band gap of 2.81 eV, of which a film 500 nm thick on a mirror, with no reflection at its front, absorbs 1.2 by direct transitions. With only the radiative loss of a perfect absorber with that gap, a film's efficiency would be 2.8%. That is as uncertain as the absorption near the edge.", "The shift exceeds the gap that it corrects, so the strength of the absorption near the edge is uncertain. Where that absorption is strong, the index is uncertain too, even at long wavelengths. In a magnet one shift for all transitions is crude, and those within an ion's own shell, which colour many such crystals, are missing. Local fields, which are strong in a molecule or a molecular ion, would lower the index most along its bonds, and can halve the birefringence, though they hardly changed a carbonate's.", "The remaining notes are on the crystal's structure and ground state.", "The magnetic order is undecided, since the lowest states are too close to rank with confidence.", "The gap depends on the order: in r²SCAN+rVV10 and on the same k-points, another state, with opposed spins and no net moment, has a gap that is 0.07 eV wider."]}, "run_times": {"this_property": ["HSE06 single point with band energies (25 atoms, 30 k-points, bands at 8 k-points, spin-polarised): 39 s on 16 vCPUs (AMD EPYC).", "r²SCAN+rVV10 single point with independent-particle optics (25 atoms, 160 k-points, 114 bands, k·p interpolation between the k-points, spin-polarised): 59 s on 16 vCPUs (AMD EPYC).", "r²SCAN+rVV10 single point with independent-particle optics (25 atoms, 160 k-points, 1 k-point for the optics, 31 empty bands, spin-polarised): 61 s on 16 vCPUs (AMD EPYC).", "Together these used 42 vCPU-minutes."]}}